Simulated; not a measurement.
{"formula": "Ta3TeI4Br3", "space_group": "P3m1", "property": "orbital make-up of the electronic states", "method": {"name": "r²SCAN+rVV10, with Löwdin's projections of the states", "program": "our DFT code", "known_error": "In our tests on 61 crystals, our DFT code and VASP agreed within 0.05 eV on a centre and 1 point on a share nine times in ten, but another choice of orbitals often changes a share by 10 to 60% of itself, and typically moves a centre by 0.1 eV, or by 0.3 for an early metal's d and 0.7 for a metal's p."}, "notes": ["Our DFT code projects the states on free atoms' orbitals, made orthogonal by Löwdin's method, and our own script averages over energy, so counts and shares are approximate.", "A shell's centre is the mean energy of the middle 80% of its filled states, over all its element's atoms, and its marks are the means around their 10% and 90% points. Its count includes its share of the bonds, so a formally empty shell has one too.", "Energies are from the valence-band top, and states are counted down to −17 eV. A shell may have gaps between its marks, so its centre is a mean and needn't be a level. Weight in a distant band can pull a mark far out, and the centre too.", "The shares of the highest filled and the lowest empty state are means over any states that are degenerate with them. Those within 0.3 eV can differ, since a flatter band nearby can outweigh that state.", "The rest of the states lies in shells that aren't named, such as most elements' outer s, or in no orbital, as between the atoms. Most metals' empty p shells aren't projected on, so their neighbours' counts and shares take in part of that weight.", "These states are calculated without spin–orbit coupling, which would split Br 4p, I 5p, Ta 5d and Te 5p."], "caution": "The crystal's structure or ground state is in some doubt; see the notes after the results.", "structure": {"cell": {"a": 7.482, "c": 6.822}, "sites": [["Ta", "3d", 0.1301, 0.8699, 0], ["Te", "1a", 0, 0, 0.3099], ["I", "1b", "1/3", "2/3", 0.7748], ["I", "3d", 0.502, 0.498, 0.2242], ["Br", "3d", 0.8356, 0.1644, 0.7551]], "relaxed_in": "r²SCAN+rVV10", "starting_structure": "a calculated one, made by putting other elements into a structure from the Materials Project or the Crystallography Open Database and relaxing it with the learned potential PET-OMat"}, "values": {"filled_shells": {"Ta 5d": {"electrons_per_atom": 4.0, "centre_eV": -2.37, "lower_mark_eV": -7.2, "upper_mark_eV": -0.1}, "Te 5s": {"electrons_per_atom": 1.8, "centre_eV": -10.91, "lower_mark_eV": -11.1, "upper_mark_eV": -6.3}, "Te 5p": {"electrons_per_atom": 4.1, "centre_eV": -2.56, "lower_mark_eV": -4.9, "upper_mark_eV": -0.9}, "I 5p": {"electrons_per_atom": 5.2, "centre_eV": -2.91, "lower_mark_eV": -4.9, "upper_mark_eV": -1.2}, "Br 4p": {"electrons_per_atom": 5.2, "centre_eV": -4.47, "lower_mark_eV": -5.8, "upper_mark_eV": -2.6}}, "shares_within_0.3_eV_of_the_valence_band_top_percent": {"Ta 5d": 78, "I 5p": 10, "Te 5p": 6, "Br 4p": 3, "the rest": 3}, "shares_within_0.3_eV_of_the_conduction_band_bottom_percent": {"Ta 5d": 71, "Br 4p": 17, "I 5p": 7, "Te 5p": 1, "the rest": 4}, "shares_of_the_highest_filled_state_percent": {"Ta 5d": 78, "I 5p": 11, "Te 5p": 5, "Br 4p": 3, "the rest": 4}, "shares_of_the_lowest_empty_state_percent": {"Ta 5d": 73, "Br 4p": 13, "I 5p": 7, "Te 5p": 1, "the rest": 5}}, "ground_state": {"method": "r²SCAN+rVV10", "program": "our DFT code", "energy_above_hull_meV_per_atom": 0, "magnetic_order": "none"}, "notes_on_the_results": {"notes": ["The remaining notes are on the crystal's structure and ground state.", "At its size, the gap in r²SCAN+rVV10 is typically 20 to 40% too narrow, by our tests, and can be under half the real one."]}, "run_times": {"this_property": ["Our DFT code, r²SCAN+rVV10 single point with density of states (11 atoms, 5×5×5 k-mesh, 648-point k-mesh for the density of states): 64 s on 16 vCPUs (Intel Xeon)."]}}